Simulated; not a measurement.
{"formula": "Ti2NiPt", "space_group": "P4/mmm", "property": "altermagnetism and spin splitting", "method": {"name": "r²SCAN", "program": "dft", "known_error": "Its classing of a given order agreed with a second analysis for all 137 antiferromagnets in our tests, so it is as sure as the calculated order and structure."}, "notes": ["The values leave out spin–orbit coupling.", "The remaining notes are on the crystal's structure and ground state.", "r²SCAN can give a metal moments that are too large, or that the real one lacks, and can choose the wrong order."], "values": {"is_altermagnet": false, "largest_spin_moment_within_a_sphere_μB": 0.53}, "structure": {"cell": {"a": 3.894, "c": 3.78}, "sites": [["Ti", "2e", 0, 0.5, 0.5], ["Ni", "1a", 0, 0, 0], ["Pt", "1c", 0.5, 0.5, 0]], "relaxed_in": "r²SCAN", "starting_structure": "a calculated one from the Alexandria database"}, "ground_state": {"method": "r²SCAN", "program": "dft", "energy_above_hull_meV_per_atom": 63, "magnetic_order": "antiferromagnetic"}, "notes_on_the_results": {"notes": ["In the calculated order, spins are parallel out to 2.75 Å, and opposed in all of the Ti–Ti pairs at 3.78 Å and in none at 3.89 Å. The real crystal's pattern can be another.", "It isn't an altermagnet, since a translation takes one spin's atoms to the other's, which makes the two spins' bands the same at every k-point. None of the orders that were searched is one."]}}